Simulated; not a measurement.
{"formula": "Ba(IO3)2", "space_group": "C2/c", "property": "band gap under pressure", "method": {"name": "r²SCAN, from cells of slightly less and more volume with the shape and atoms relaxed, at 0 K", "program": "dft", "known_error": "In our tests of r²SCAN on nine mostly stiff crystals without moments, the gap's dE/d ln V was on average 1.0 eV from the measured one and its dE/dP 7 meV per GPa, though a soft crystal's error per GPa can be many times that."}, "notes": ["The slopes leave out spin–orbit coupling, which can change them.", "The remaining notes are on the crystal's structure and ground state.", "The gap in r²SCAN is typically 20 to 30% too narrow, by our tests."], "values": {"gap_slope_with_pressure_meV_per_GPa": -65.6, "gap_slope_with_log_volume_eV": 1.5, "least_direct_gap_slope_with_log_volume_eV": 1.22, "hydrostatic_bulk_modulus_GPa": 22.8}, "structure": {"cell": {"a": 12.508, "b": 8.077, "c": 8.496, "beta": 128.44}, "sites": [["Ba", "4e", 0, 0.1386, 0.25], ["I", "8f", 0.1822, 0.4703, 0.6934], ["O", "8f", 0.0834, 0.3416, 0.0783], ["O", "8f", 0.1465, 0.055, 0.6506], ["O", "8f", 0.1842, 0.3991, 0.4926]], "relaxed_in": "r²SCAN", "starting_structure": "a calculated one from the Materials Project"}, "ground_state": {"method": "r²SCAN", "program": "dft", "energy_above_hull_meV_per_atom": 0, "band_gap_eV": 4.13, "band_gap_with_spin_orbit_eV": 4.09, "magnetic_order": "none"}, "notes_on_the_results": {"notes": ["With 2% less and more volume (steps of 0.02 in ln V), and the shape and atoms relaxed, the pressure changes by +0.48 and −0.43 GPa, which is a bulk modulus of 22.8 GPa. Each 1% of volume changes a by 0.05%, b by 0.79% and c by 0.06%, and the angles too.", "The r²SCAN gap changes by −30 meV when squeezed and by +30 meV when stretched, so dE/d ln V is 1.50 eV and dE/dP is −65.6 meV per GPa.", "The least direct gap changes by −25 meV when squeezed and by +24 meV when stretched, so its dE/d ln V is 1.22 eV and its dE/dP is −53.4 meV per GPa."]}, "run_times": {"this_property": ["r²SCAN relaxation in a fixed cell, 9 runs (18 atoms, 5×5×5 k-mesh): from 16 s (3 steps) to 29 s (5 steps) on 16 vCPUs (AMD EPYC), summing to 3.4 min.", "r²SCAN single point with band energies, 3 runs (18 atoms, 3×3×3 k-mesh, bands at 51 k-points): 10 to 13 s each on 16 vCPUs (AMD EPYC), summing to 34 s.", "Together these used 63 vCPU-minutes."]}}